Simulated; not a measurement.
{"formula": "Ta3O7F", "space_group": "Cmmm", "property": "surface energy and band edges", "of": {"face": "(1 0 0)", "termination": "2 O, with Ta3O3F at 1.26 Å beneath it as cut"}, "method": {"name": "r²SCAN on a slab, with HSE06 for the band edges that are marked so", "program": "dft", "known_error": "In our tests on ten faces, ionisation energies were on average 0.4 eV off in HSE06 and 0.8 in r²SCAN, and up to 1.1 and 1.7 too low (MgO), and seven faces' affinities 0.3 and 0.4 eV off on average, and up to 0.9 and 1.2; the surface energy is untested."}, "notes": ["The band edges are the crystal's own, and leave out the face's states in the gap.", "The cut breaks 9.9 Ta–O (2.10 Å) bonds per nm², for the two new faces together.", "The slab is bare and stoichiometric. A learned potential (PET-OMat) chose its cut and starting positions, from which r²SCAN relaxed it, with its middle held. A reconstruction may have been missed.", "The values leave out spin–orbit coupling.", "The remaining notes are on the crystal's structure and ground state.", "The gap in r²SCAN is typically 20 to 30% too narrow, by our tests."], "caution": "The crystal's structure or ground state is in some doubt; see the notes after the results.", "structure": {"cell": {"a": 6.625, "b": 10.353, "c": 3.901}, "sites": [["Ta", "2a", 0, 0, 0], ["Ta", "4i", 0, 0.3162, 0], ["O", "2b", 0.5, 0, 0], ["O", "4j", 0, 0.2998, 0.5], ["O", "8p", 0.1898, 0.1415, 0], ["F", "2d", 0, 0, 0.5]], "relaxed_in": "r²SCAN", "starting_structure": "a calculated one from the Alexandria database", "slab": {"atoms": 66, "thickness_A": 19.9, "surface_cell": {"a": 3.9, "b": 10.35, "gamma": 90.0}}}, "values": {"surface_energy_J_per_m2": 0.58, "ionisation_energy_eV": 7.77, "electron_affinity_eV": 5.25, "ionisation_energy_hse06_eV": 8.49, "electron_affinity_hse06_eV": 4.99, "gap_at_face_eV": 2.06, "filled_surface_states_above_valence_top_eV": 0.47, "tensile_surface_stress_averaged_over_directions_N_per_m": 3.3, "outer_atoms_move_out_from_slab_middle_A": {"O": -0.09}}, "ground_state": {"method": "r²SCAN", "program": "dft", "energy_above_hull_meV_per_atom": 62, "magnetic_order": "none"}, "notes_on_the_results": {"notes": ["The remaining notes are on the crystal's structure and ground state.", "The crystal lies 62 meV per atom above another structure of this formula, one from the Materials Project in space group Cmmm too but with its atoms arranged differently."]}, "run_times": {"this_property": ["The learned potential PET-OMat, first guess at the structure, which DFT may not use (11 atoms): 10 s on 4 vCPUs (AMD EPYC).", "The learned potential PET-OMat, screening and relaxations of candidate slabs, 3 runs (at most 128 atoms): from 55 s (1 face) to 13 min (13 faces) on 16 vCPUs (AMD EPYC), summing to 21 min.", "r²SCAN relaxation in a fixed cell, 6 runs (cell with vacuum): from 6 s (22 atoms, 15 k-points, 6 steps) to 2.9 min (176 atoms, 6 k-points, 10 steps) on 16 vCPUs, summing to 5.2 min.", "r²SCAN single point, 8 runs: from 5 s (11 atoms, 96 k-points) to 58 s (44 atoms, 8 k-points, cell with vacuum) on 4 vCPUs, summing to 2.8 min.", "r²SCAN single point, 4 runs (cell with vacuum): from 16 s (66 atoms, 12 k-points) to 85 s (110 atoms, 6 k-points) on 16 vCPUs, summing to 2.9 min.", "r²SCAN single point with band energies, 3 runs (cell with vacuum): from 32 s (66 atoms, 12 k-points, bands at 21 k-points) to 5.0 min (176 atoms, 6 k-points, bands at 17 k-points) on 16 vCPUs, summing to 6.2 min.", "r²SCAN single point with band energies, 2 runs (11 atoms, bands at 1 k-point): 4 s (90 k-points) and 4 s (60 k-points) on 4 vCPUs (AMD EPYC).", "HSE06 single point with band energies (11 atoms, 90 k-points, bands at 3 k-points): 10 s on 16 vCPUs (AMD EPYC).", "HSE06 single point, 3 runs (cell with vacuum): from 25 s (22 atoms, 8 k-points) to 1.9 min (44 atoms, 8 k-points) on 16 vCPUs, summing to 3.8 min.", "Together these used 11 vCPU-hours.", "These runs were for 3 cuts of its faces together."]}}